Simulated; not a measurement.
{"formula": "Ca4Ni3C5", "space_group": "C2/m", "property": "plasma frequency and Fermi velocity", "method": {"name": "r²SCAN", "program": "The DFT code and BoltzTraP2 26.3.1", "known_error": "In our tests on 28 metals, its plasma frequencies missed the measured ones by 13% in the median and were mostly too high, most of all in the magnets Fe and FeSn, at 1.7 and 2.6 times the measured."}, "notes": ["BoltzTraP2 interpolated the bands from 884 irreducible k-points. The sums over the Fermi surface are at 300 K, without spin–orbit coupling. The plasma frequency is Drude's, unscreened. All electrons are taken to have one mean free path λ, which isn't calculated. Correlations that make electrons heavier are left out."], "structure": {"cell": {"a": 11.048, "b": 3.744, "c": 9.745, "beta": 112.55}, "sites": [["Ca", "4i", 0.1001, 0, 0.3983], ["Ca", "4i", 0.2556, 0, 0.8368], ["Ni", "2a", 0, 0, 0], ["Ni", "4i", 0.4589, 0, 0.163], ["C", "2b", 0, 0.5, 0], ["C", "4i", 0.3277, 0, 0.3889], ["C", "4i", 0.3983, 0, 0.3094]], "relaxed_in": "r²SCAN", "starting_structure": "a calculated one from the Materials Project"}, "values": {"plasma_frequency_eV": 1.64, "rms_fermi_velocity_1e5_m_per_s": 2.7, "resistivity_times_mean_free_path_1e-16_ohm_m2": 55.5, "lowest_plasma_frequency_eV": 0.97, "highest_plasma_frequency_eV": 2.15, "resistivity_times_mean_free_path_along_best_axis_1e-16_ohm_m2": 38.1, "resistivity_times_mean_free_path_along_worst_axis_1e-16_ohm_m2": 158}, "ground_state": {"method": "r²SCAN", "program": "dft", "energy_above_hull_meV_per_atom": 0, "magnetic_order": "none"}, "notes_on_the_results": {"notes": ["The plasma frequency is 2.15 eV at 10° from c, 1.58 along b and 0.97 at 10° from the normal to the bc plane, with a root mean square of 1.64.", "The resistivity times λ is 38.1 × 10⁻¹⁶ Ω m² at 7° from c, 46.5 along b and 158 at 7° from the normal to the bc plane, with a harmonic mean of 55.5."]}, "run_times": {"this_property": ["r²SCAN single point with band energies, 5 runs (12 atoms, 288 k-points): from 11 s (bands at 313 k-points) to 60 s (bands at 884 k-points) on 16 vCPUs, summing to 2.3 min.", "BoltzTraP2, band interpolation and Boltzmann transport, 3 runs (12 atoms, 4 bands): from 2 s (125 irreducible k-points) to 5 s (884 irreducible k-points) on 4 vCPUs (AMD EPYC), summing to 9 s.", "Together these used 37 vCPU-minutes."]}}